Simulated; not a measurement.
{"formula": "BaZrS3", "space_group": "Pnma", "property": "refractive index and optical absorption", "method": {"name": "r²SCAN+rVV10 by independent particles, moved to HSE06's gap, without excitons, local fields, phonons or spin–orbit coupling", "program": "dft", "known_error": "In our tests on 54 crystals with direct gaps over 1.2 eV, it missed the refractive index measured below the gap by 3% on average, while Abbe numbers were about a quarter too high, and absorption near the edge was often only half the measured."}, "notes": ["The onsets share the error of HSE06's gap. In our tests on 150 semiconductors to which it gave 1 to 4 eV, HSE06 missed the measured gap by 0.3 eV on average, and was up to about 1 eV too narrow in ionic ones.", "The remaining notes are on the crystal's structure and ground state.", "The gap in r²SCAN+rVV10 is typically 20 to 30% too narrow, by our tests."], "structure": {"cell": {"a": 7.098, "b": 9.993, "c": 7.012}, "sites": [["Ba", "4c", 0.0464, 0.25, 0.4902], ["Zr", "4a", 0, 0, 0], ["S", "4c", 0.4951, 0.25, 0.5629], ["S", "8d", 0.2108, 0.5328, 0.7108]], "relaxed_in": "r²SCAN+rVV10", "starting_structure": "a calculated one from the Materials Project"}, "values": {"refractive_index_at_long_wavelengths": 2.8, "electronic_permittivity": 7.83, "refractive_index_at_589_nm": 3.52, "refractive_index_at_589_nm_by_polarisation": {"along a": 3.5, "along b": 3.55, "along c": 3.5}, "birefringence_at_long_wavelengths": 0.012, "birefringence_at_589_nm": 0.049, "abbe_number": null, "onset_of_direct_absorption_at_1_per_μm_eV": 1.89, "onset_above_band_gap_eV": 0.09, "onset_of_direct_absorption_at_10_per_μm_eV": 2.23, "direct_absorption_at_589_nm_per_μm": 5.6, "efficiency_of_an_ideal_solar_cell_0.5_μm_thick_by_direct_absorption_percent": 23.9}, "ground_state": {"method": "r²SCAN+rVV10", "program": "dft", "energy_above_hull_meV_per_atom": 0, "magnetic_order": "none"}, "notes_on_the_results": {"notes": ["Every transition is moved up by 0.48 eV, which makes the least direct gap 1.80 eV, as in HSE06. That is also its band gap.", "The transition across r²SCAN+rVV10's least direct gap, at Γ, is weak: its Kane energy 2|p|²/m is 0.71 eV, as a mean over polarisations (0.00 along a, 0.00 along b and 2.1 along c). That is summed over the 2 transitions within about 0.03 eV of the lowest. The first transition at that point whose mean Kane energy is 1 eV or more lies 0.10 eV higher.", "The polarisations' onsets lie close together: their spread, from where one reaches 1 per μm to where all do, is 0.06 eV.", "Up to 9 eV, the mean ε₂, smoothed, has peaks of 11 at 3.9 eV and 7.4 at 7.4 eV.", "Light of 589 nm lies above the direct gap, so the index there is the real part of a complex one, which we haven't tested and which can change fast with the wavelength. The mean index doesn't rise from 656 nm to 486, where it is 3.32 and 3.25, so it has no Abbe number.", "Sunlight (AM1.5G) offers 19.6 mA/cm² above the band gap of 1.80 eV, of which a film 500 nm thick on a mirror, with no reflection at its front, absorbs 17.3. With only the radiative loss of a perfect absorber with that gap, a film's efficiency would be 23.9%."]}, "run_times": {"this_property": ["HSE06 single point with band energies (20 atoms, 32 k-points, bands at 4 k-points): 2.1 min on 32 vCPUs (AMD EPYC).", "r²SCAN+rVV10 single point with independent-particle optics, 2 runs (20 atoms, 36 k-points): 30 s (1 k-point for the optics, 70 empty bands) and 8.3 min (131 empty bands) on 4 vCPUs (AMD EPYC).", "Together these used 1.7 vCPU-hours."]}}